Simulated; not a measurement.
{"formula": "Ca2ZnGa", "space_group": "Fm-3m", "property": "Bader charges", "method": {"name": "r²SCAN, with Bader's analysis of the density", "program": "our DFT code", "known_error": "In our tests on over 100 crystals, our DFT code's and VASP's mean charges of an element differed by 0.01 e in the median, and by about 0.3 e at most, in perchlorates, where our DFT code's match a calculation with all the electrons."}, "notes": ["A Bader charge is not an oxidation state: in a salt it's usually smaller, and in an alloy it also counts how the atoms share the space.", "Our own script averages the atoms' charges, and gives any maximum of the density on a bond between two like atoms of a non-metal or metalloid to those atoms.", "Electrons between the atoms, as in an electride, count as an atom's unless the density has a maximum there."], "structure": {"cell": {"a": 7.297}, "sites": [["Ca", "8c", 0.25, 0.25, 0.25], ["Zn", "4a", 0, 0, 0], ["Ga", "4b", 0.5, 0.5, 0.5]], "relaxed_in": "r²SCAN", "starting_structure": "a calculated one from the Materials Project"}, "values": {"mean_charges_e": {"Ca": 1.3, "Zn": -1.04, "Ga": -1.56}, "mean_basin_volumes_Å3": {"Ca": 15.1, "Zn": 30.7, "Ga": 36.3}}, "ground_state": {"method": "r²SCAN", "program": "our DFT code", "energy_above_hull_meV_per_atom": 33, "magnetic_order": "none"}, "run_times": {"this_property": ["Our DFT code, r²SCAN single point with Bader charges (4 atoms, 13×13×13 k-mesh): 9 s on 4 vCPUs (AMD EPYC)."]}}